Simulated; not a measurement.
{"formula": "Ba2BiVO6", "space_group": "Cmc2_1", "property": "large polarons", "method": {"name": "r²SCAN, by Fröhlich's model and Feynman's solution of it, from the band masses, the Born charges and the vibrations at Γ", "program": "dft", "known_error": "In our tests on six simple semiconductors and halides, the electrons' coupling lay within 20% of the value that follows from measurements in five (listed by Devreese, arXiv:cond-mat/0004497) and was half of it in CuCl (whose measured phonon we took from memory), and holes, edges of d or f bands and compounds of Pb, Bi or Po weren't tested."}, "notes": ["Spin–orbit coupling is left out. Where an edge is made of the levels of Bi, other than s levels, it can change that carrier's mass severalfold, and the other values change with the mass.", "Masses are in electron masses, at the polar phonons' energy from each band edge, and α is the Fröhlich coupling. The model leaves out short-range forces, which can trap a carrier whatever its α.", "Here k is in the reciprocal vectors of the cell that is given.", "The remaining notes are on the crystal's structure and ground state.", "With spin–orbit coupling a gap in r²SCAN is usually too narrow, so it needn't be nearer the real one than the gap without."], "structure": {"cell": {"a": 10.047, "b": 12.803, "c": 5.86}, "sites": [["Ba", "8b", 0.1977, 0.1117, 0], ["Bi", "4a", 0, 0.4232, 0.0227], ["V", "4a", 0, 0.1873, 0.4527], ["O", "4a", 0, 0.0619, 0.3465], ["O", "4a", 0, 0.191, 0.7442], ["O", "8b", 0.1338, 0.4944, 0.762], ["O", "8b", 0.139, 0.2454, 0.3405]], "relaxed_in": "r²SCAN", "starting_structure": "a calculated one from the Open Quantum Materials Database"}, "values": {"electron_frohlich_coupling": 4.3, "electron_polaron_binding_meV": 191, "electron_polaron_mass_m_e": 4.0, "hole_frohlich_coupling": 9.77, "hole_polaron_binding_meV": null, "hole_polaron_mass_m_e": null, "mean_longitudinal_polar_phonon_meV": 43}, "ground_state": {"method": "r²SCAN", "program": "dft", "energy_above_hull_meV_per_atom": 44, "magnetic_order": "none"}, "notes_on_the_results": {"notes": ["ε∞ is 3.61 and ε₀ is 12.5, and 1/ε∞ − 1/ε₀, as a mean over directions, is 0.197. The longitudinal polar modes that screen most lie between 19 and 105 meV. One mean stands for them only roughly.", "Electrons, at a point near k = (0.67, 0, 0): the conductivity mass is 1.2, and α uses ⟨√m⟩² = 1.3. Summed over the polar modes, α is 4.30, and with a mean phonon of 42 meV the length √(ħ/2mω) is 8.4 Å. The polaron is bound by 191 meV, and its mass is 4.0. With the band's anisotropy, the coupling adds to the polaron's mass, to first order, as α = 4.89 would in a round band. By direction and band, the masses run from about 0.62 to 3.6 or more, so one mass stands for them only roughly.", "Holes, at the zone-boundary point k = (0, 1, 0): the conductivity mass is 5.0, and α uses ⟨√m⟩² = 6.7. Summed over the polar modes, α is 9.77, and with a mean phonon of 42 meV the length √(ħ/2mω) is 3.7 Å. The polaron is bound by 542 meV, and its mass is 1000. With the band's anisotropy, the coupling adds to the polaron's mass, to first order, as α = 14.70 would in a round band. By direction and band, the masses run from about 1.7 to 32 or more, so one mass stands for them only roughly. The polaron's binding and mass count as no value, since so strongly coupled a carrier may well trap itself and hop, which a large polaron's model doesn't describe. Many carriers would lie further from the edge than the band was followed, so the conductivity mass and the polaron's mass are rough.", "Each band within 0.12 eV of an edge is calculated out to 0.4 Å⁻¹ from it, and interpolated smoothly between the calculated directions. The conductivity mass is from the carriers' mean squared speed in those bands, by Boltzmann's weights. Their kT is set to two fifths of the phonons' energy, so that a parabolic band's current would be carried at that energy.", "For the coupling and the range of masses, a band is taken as a parabola in each direction, which understates α and the polaron's mass where it flattens further out. Where it doesn't reach the phonons' energy, the parabola is fitted where it comes nearest to that, and is rough. In the coupling, a split-off band counts by its Boltzmann factor at 300 K, or is left out if it's over 0.04 eV away and flat in some direction. A polaron's mass is the conductivity mass times the factor that Feynman's whole solution gives for the ellipsoid that best fits its band.", "The remaining notes are on the crystal's structure and ground state.", "Without spin–orbit coupling, a wide gap in r²SCAN of an oxide of Bi is typically within about 10% of the measured edge of absorption."]}, "run_times": {"this_property": ["r²SCAN DFPT Γ-point phonons, permittivity and Born charges with their ground state (20 atoms, 32 k-points, 128-point k-mesh for the field's response in a reduced basis): 19 min on 16 vCPUs (Intel Xeon).", "r²SCAN single point with band energies, 2 runs (20 atoms, 32 k-points): 34 s (bands at 56 k-points) and 37 s (bands at 98 k-points) on 16 vCPUs (AMD EPYC).", "Together these used 5.4 vCPU-hours."]}}